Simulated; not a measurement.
{"formula": "KSnO(PO4)", "space_group": "Pna2_1", "property": "point defect", "of": {"defect": "Pr on K's site", "site": ["K", "4a", 0.1271, 0.7757, 0.2575]}, "method": {"name": "r²SCAN supercell at one k-point, searched from several starting structures in PBEsol, relaxed in VASP, given its energies by single points in our DFT code, corrected for its size, and set against HSE06's band edges, with the 4f electrons of Pr held in the core, as many as Pr³⁺ has", "program": "VASP 6.6.1 for the supercells' structures, with our DFT code for their energies, our DFT code for the band edges and the permittivity, and pydefect 0.10.1 for the correction", "known_error": "This sort of defect wasn't checked systematically, but donors' levels deeper than 0.1 eV were 0.4 eV from measured ones on average, and anion vacancies' 0.6 eV; any level at which the 4f shell of Pr gains or loses an electron is missing, and so is any charge that needs one; formation energies were 0.5 eV off for Schottky and Frenkel pairs, nearly all in halides, and a like calculation of neutral oxygen vacancies was 0.8 eV off. All those tests but the oxygen vacancies' had VASP's energies for the supercells, and not our DFT code's. The cells weren't relaxed again in our DFT code, which would usually change the energies only slightly. A capture's relaxation and emission peak are more sensitive to that."}, "notes": ["The competing phases have Pr only as trivalent, so a real phase with another valence could raise the defect's least cost.", "The remaining notes are on the crystal's structure and ground state.", "The gap in r²SCAN is typically 20 to 30% too narrow, by our tests."], "caution": "Some of these results are doubtful; see the notes after them.", "structure": {"cell": {"a": 13.192, "b": 6.553, "c": 10.789}, "sites": [["K", "4a", 0.1099, 0.1955, 0], ["K", "4a", 0.1271, 0.7757, 0.2575], ["Sn", "4a", 0.1271, 0.4978, 0.5536], ["Sn", "4a", 0.2482, 0.7548, 0.8029], ["P", "4a", 0.0009, 0.6575, 0.8035], ["P", "4a", 0.1762, 0.0012, 0.5508], ["O", "4a", 0.0133, 0.4884, 0.4151], ["O", "4a", 0.0135, 0.5212, 0.6868], ["O", "4a", 0.0923, 0.206, 0.2823], ["O", "4a", 0.0924, 0.7971, 0.8254], ["O", "4a", 0.1059, 0.8164, 0.529], ["O", "4a", 0.1073, 0.1859, 0.5739], ["O", "4a", 0.2282, 0.4847, 0.4168], ["O", "4a", 0.2357, 0.5352, 0.6781], ["O", "4a", 0.245, 0.0276, 0.4364], ["O", "4a", 0.2495, 0.9685, 0.6598]], "relaxed_in": "r²SCAN", "starting_structure": "a calculated one from the Materials Project"}, "values": {"host_band_gap_eV": 5.18, "stable_charges": [2, 0], "further_charges_may_be_stable": true, "transition_levels": [{"charges": "+2/0", "above_valence_band_eV": 3.83, "below_conduction_band_eV": 1.35}], "formation_energy_with_fermi_level_at_valence_band_top_eV": {"+2": -4.08, "+1": 0.12, "0": 3.59}, "formation_energy_with_fermi_level_in_mid_gap_eV": 1.11, "growth_for_these_energies": {"favours_the_defect": "most", "chemical_potentials_from_elements_at_0_K_eV": {"Pr": -6.29, "K": -2.21}, "in_equilibrium_with": ["elemental Sn", "solid SnO₂ from the Materials Project", "solid PrPO₄ from the Materials Project"]}, "capture_of_a_carrier": {"charge_before": 0, "captures": "hole", "zero_phonon_line_eV": 3.47, "relaxation_energy_eV": 1.57, "mean_phonon_energy_meV": 58, "huang_rhys_factor": null, "classical_barrier_to_nonradiative_capture_eV": 0.58, "emission_peak_if_radiative_eV": 1.9, "emission_width_at_300_K_eV": 0.79}}, "ground_state": {"method": "r²SCAN", "program": "our DFT code", "energy_above_hull_meV_per_atom": 0, "magnetic_order": "none"}, "notes_on_the_results": {"notes": ["Charges from +2 to 0 were calculated, in a supercell of 128 atoms whose images lie 12.6 Å apart. There, at one mean-value k-point, away from Γ, VASP relaxed 14 defect structures with PBEsol, and then, with r²SCAN, the best at each charge that the defect held. A relaxation stops, often at its first step in the second functional, once it is predicted to gain under 4 meV more in the first or 8 meV in the second, and that gain is counted. One that runs out of steps may have up to 50 meV left. The size correction (after Kumagai and Oba) uses a static permittivity of 6.8 to 8.5 by axis. Of two sites it is on the one that is lowest at a charge of +2, by 0.47 eV in PBEsol. Its other charges were started only there, and on another site its levels may differ.", "Aligned by the mean electrostatic potential, HSE06's valence-band top lies 0.84 eV below r²SCAN's, and its conduction-band bottom 0.28 eV above r²SCAN's, whose gap is 4.07 eV with the supercell's settings. These values leave out spin–orbit coupling, which hardly changes the ground state's gap. Unless it is said below, a deep level stays put while those edges move, so its depth changes by that edge's shift.", "The formation energies and levels are from single points in our DFT code with r²SCAN, at the same k-point, on the structures that VASP relaxed: the perfect cell's and the defect's at charges of +2, +1 and 0. The elements' energies are our DFT code's too, as the chemical potentials are. The structures, the spins, the orbitals that decide which states count and the relaxation that follows a capture are VASP's. So are r²SCAN's own gap and band edges above, and the energy by which the perfect crystal traps a carrier, which therefore compares only roughly with the energies here. Our DFT code holds the 4f electrons of Pr in the core too, with an f projector that was set by agreement with VASP.", "The level (+2/0) takes more than one electron at once (negative U), and there the charge +1 lies 0.37 eV higher.", "At a charge of +2, it has 8 O at 2.39 to 2.87 Å, where K had 8 O at 2.63 to 2.98 Å, and lies 0.4 Å off the site. At a charge of 0, it has 7 O at 2.21 to 2.79 Å, where K had 8 O at 2.63 to 2.98 Å (of which 1 O is now 3.68 Å away), and lies 0.6 Å off the site, and one O atom has moved 1.1 Å towards the defect's site.", "At a charge of 0 the defect can capture a hole from the valence-band top, which frees 3.47 eV. The atoms then move, by 7.1 amu^½ Å in mass-weighted distance, and give 1.57 eV to phonons, so the emission peaks at 1.90 eV. Of that relaxation, 0.33 eV is the correction for the cell's size, mostly for the ions' polarisation beyond it. The motion and its forces are only those within the cell. By the forces that set off that motion, the phonons' mean energy is 58 meV, and so the Huang–Rhys factor is 27. That makes the band 0.71 eV wide at half its height in the cold, and 0.79 eV at 300 K. The two states' parabolas cross 0.58 eV up, which is the classical barrier to capture without light. Any error in HSE06's gap passes into these energies. This capture is at the level (+1/0), 3.47 eV above the valence-band top and 1.72 eV below the conduction-band bottom. That isn't among the levels above, since the state at a charge of +1 misses being stable by 0.37 eV where it comes nearest. In that state, with one unpaired electron and 47% of the atoms' spin on one Sn, it has 7 O at 2.32 to 2.77 Å, where K had 8 O at 2.63 to 2.98 Å (of which 1 O is now 3.23 Å away), and lies 0.5 Å off the site. Stiff modes rule the phonons' mean energy, and far softer ones the atoms' motion, so that Huang–Rhys factor can't be trusted. This isn't the light of a transition within Pr's own d or f shells, which wasn't calculated. The hole is taken from its band's edge, though by this method it first traps itself in this crystal, by 1.09 eV, which would lower the zero-phonon line by as much. In our tests in GaN, this method's emission peaks were 0.15 to 0.9 eV too low.", "The 4f electrons of Pr are held in the core, so any band edge, level or trapping that they would bring is left out. No run was made at a negative charge, since the search stops where PBEsol shows no level of the defect's own for more electrons, so such a state isn't ruled out.", "O₂ is taken as no richer than at 1000 K and 1 bar, and all else is at 0 K. With the Fermi level less than 2.04 eV above the valence-band top its energy is below zero, so it would form until it had pushed the Fermi level back.", "Only the nearest neighbours are listed, so longer bonds may be left out. HSE06 often makes so wide a gap too narrow, by a few tenths of an eV or, in the widest, by over 2 eV, so levels may lie further from one edge or both than is given, and one just inside the true gap may be missed. The edges' error also passes into the formation energies of charged states, and of those with a shallow or localised carrier."]}, "run_times": {"this_property": ["Our DFT code, r²SCAN single point (64 atoms, 12 k-points): 13 s on 16 vCPUs (Intel Xeon).", "Our DFT code, HSE06 single point (64 atoms, 8 k-points): 2.7 min on 32 vCPUs (Intel Xeon).", "Our DFT code, r²SCAN single point with band energies (64 atoms, 45 k-points, bands at 4 k-points): 51 s on 16 vCPUs (Intel Xeon).", "Our DFT code, r²SCAN DFPT Γ-point phonons, permittivity and Born charges with their ground state (64 atoms, 12 k-points, further k-points of its own for the field's response): 6.8 min on 16 vCPUs (AMD EPYC).", "pydefect, finite-size charge corrections, 12 runs: 2 to 5 s each on 4 vCPUs, summing to 33 s.", "Our DFT code, r²SCAN single point, 3 runs (128 atoms, 1 k-point): from 44 s to 75 s (spin-polarised, charged cell) on 16 vCPUs (Intel Xeon), summing to 2.8 min.", "Our DFT code, r²SCAN single point (128 atoms, 1 k-point): 80 s on 4 vCPUs (Intel Xeon).", "Its runs, timed or not, include those on the perfect crystal, and any on an element, but not those behind its hull of competing phases."]}}